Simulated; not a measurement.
{"formula": "Cr5Rh6Sn", "space_group": "Immm", "property": "plasma frequency and Fermi velocity", "method": {"name": "r²SCAN", "program": "The DFT code and BoltzTraP2 26.3.1", "known_error": "In our tests on 28 metals, its plasma frequencies missed the measured ones by 13% in the median and were mostly too high, most of all in the magnets Fe and FeSn, at 1.7 and 2.6 times the measured."}, "notes": ["BoltzTraP2 interpolated the bands from 1884 irreducible k-points. The sums over the Fermi surface are at 300 K, without spin–orbit coupling. The plasma frequency is Drude's, unscreened. All electrons are taken to have one mean free path λ, which isn't calculated. Correlations that make electrons heavier are left out.", "These are the figures of the magnetic order that is given, and can change much with that order.", "The remaining notes are on the crystal's structure and ground state.", "r²SCAN puts the magnetic metals Cr, Fe and Co too low in energy beside many of their compounds, so one that has been made can seem unstable, most of all where that element is among its competing phases.", "r²SCAN can give a metal moments that are too large, or that the real one lacks, and can choose the wrong order.", "r²SCAN's large moments on Cr made several metals' volumes over 5% too large in our tests."], "values": {"plasma_frequency_eV": 3.11, "rms_fermi_velocity_1e5_m_per_s": 2.54, "resistivity_times_mean_free_path_1e-16_ohm_m2": 13.9, "lowest_plasma_frequency_eV": 2.82, "highest_plasma_frequency_eV": 3.41, "resistivity_times_mean_free_path_along_best_axis_1e-16_ohm_m2": 11.4, "resistivity_times_mean_free_path_along_worst_axis_1e-16_ohm_m2": 18.0}, "structure": {"cell": {"a": 3.92, "b": 7.322, "c": 11.811}, "sites": [["Cr", "2a", 0, 0, 0], ["Cr", "4i", 0, 0, 0.3237], ["Cr", "4j", 0.5, 0, 0.1657], ["Rh", "4h", 0, 0.256, 0.5], ["Rh", "8l", 0, 0.2474, 0.1683], ["Sn", "2d", 0.5, 0, 0.5]], "relaxed_in": "r²SCAN", "starting_structure": "a calculated one from the Alexandria database"}, "ground_state": {"method": "r²SCAN", "program": "dft", "energy_above_hull_meV_per_atom": 29, "magnetic_order": "antiferromagnetic"}, "notes_on_the_results": {"notes": ["The plasma frequency is 3.41 eV along a, 3.06 along b and 2.82 along c, with a root mean square of 3.11. On their own k-mesh, these sums have 0.81 states per eV and atom at the Fermi level.", "The resistivity times λ is 11.4 × 10⁻¹⁶ Ω m² along a, 13.8 along b and 18.0 along c, with a harmonic mean of 13.9."]}, "run_times": {"this_property": ["r²SCAN single point with band energies, 24 runs (24 atoms, 270 k-points, spin-polarised): from 53 s (bands at 160 k-points) to 3.9 min (bands at 235 k-points) on 16 vCPUs, summing to 43 min.", "BoltzTraP2, band interpolation and Boltzmann transport, 5 runs (24 atoms, 38 bands): from 5 s (120 irreducible k-points) to 27 s (1,884 irreducible k-points) on 4 vCPUs (Intel Xeon), summing to 53 s.", "Together these used 12 vCPU-hours."]}}